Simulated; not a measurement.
{"formula": "Rb2Pt(CN)4", "space_group": "Imma", "property": "point defect", "of": {"defect": "Pt on Rb's site", "site": ["Rb", "4e", 0, 0.25, 0.7221]}, "method": {"name": "r²SCAN supercell at one k-point, searched from several starting structures in PBEsol, corrected for its size, and set against HSE06's band edges", "program": "VASP 6.6.1, with our DFT code for the band edges and the permittivity, and pydefect 0.10.1 for the correction"}, "notes": ["The band edges are HSE06's, by our DFT code, 3.5 eV apart. Aligned by the mean electrostatic potential, HSE06's valence-band top lies 0.56 eV below r²SCAN's, and its conduction-band bottom 0.33 eV above r²SCAN's, whose gap is 2.60 eV with the supercell's settings. These values leave out spin–orbit coupling, which narrows the ground state's gap by 0.19 eV. Unless it is said below, a deep level stays put while those edges move, so its depth changes by that edge's shift.", "Only the nearest neighbours are listed, so longer bonds may be left out.", "The remaining notes are on the crystal's structure and ground state.", "The gap in r²SCAN is typically 20 to 30% too narrow, by our tests.", "With spin–orbit coupling a gap in r²SCAN is usually too narrow, so it needn't be nearer the real one than the gap without."], "caution": "Some of these results are doubtful; see the notes after them.", "structure": {"cell": {"a": 7.435, "b": 11.167, "c": 11.184}, "sites": [["Rb", "4a", 0, 0, 0], ["Rb", "4e", 0, 0.25, 0.7221], ["Pt", "4c", 0.25, 0.25, 0.25], ["C", "8g", 0.25, 0.0727, 0.25], ["C", "8i", 0.2373, 0.25, 0.0733], ["N", "8g", 0.25, 0.5315, 0.25], ["N", "8i", 0.2206, 0.25, 0.9699]], "relaxed_in": "r²SCAN", "starting_structure": "a measured one from the Crystallography Open Database"}, "values": {"stable_charges": null, "transition_levels": null, "formation_energy_with_fermi_level_at_valence_band_top_eV": null, "formation_energy_with_fermi_level_in_mid_gap_eV": null}, "ground_state": {"method": "r²SCAN", "program": "our DFT code", "energy_above_hull_meV_per_atom": 0, "magnetic_order": "none"}, "notes_on_the_results": {"notes": ["Charges from +3 to −1 were calculated, in a supercell of 66 atoms whose images lie 11.2 Å apart. There, at one mean-value k-point, away from Γ, VASP relaxed 19 defect structures with PBEsol, and then, with r²SCAN, the best at each charge that the defect held. A relaxation stops, often at its first step in the second functional, once it is predicted to gain under 4 meV more in the first or 8 meV in the second, and that gain is counted. One that runs out of steps may have up to 50 meV left. The size correction (after Kumagai and Oba) uses a static permittivity of 4.6 to 5.6 by axis. Of two sites it is on the one that is lowest at a charge of +1, by 0.14 eV in PBEsol. Its other charges were started only there, and on another site its levels may differ.", "The defect's levels aren't settled, since at a charge of +3 the whole cell rearranged. Started from the same rearrangement, the perfect supercell gains nothing that matters in PBEsol, so the rearrangement is the defect's own, and reaches too far for this cell.", "The study goes on without counting those runs of the defect, so none of the numbers below is settled. That leaves no calculated state at a charge of +3, though one there may be stable. It may lie far lower, so any formation energy below may be far too high, and any charge beyond those that were calculated is a guess. As the Fermi level rises through the gap, the defect's charge goes from +1 to 0, then −1. (+1/0) lies 2.68 eV above the valence-band top and 0.81 eV below the conduction-band bottom. (0/−1) lies 2.91 eV above the valence-band top and 0.58 eV below the conduction-band bottom.", "At a charge of +1, it has 4 N at 1.97 Å, where Rb had 8 N at 2.99 to 3.22 Å (of which 4 N are now 4.46 to 4.60 Å away), and lies 1.6 Å off the site, and 2 N atoms have moved 0.9 Å off their sites. At a charge of 0, with one unpaired electron and 56% of the atoms' spin on one Pt, it has 4 N at 1.99 to 2.16 Å, where Rb had 8 N at 2.99 to 3.22 Å (of which 4 N are now 4.36 to 4.52 Å away), and lies 1.5 Å off the site, and one N atom has moved 0.9 Å towards the defect's site. At a charge of −1, it has 2 N at 1.89 Å, where Rb had 8 N at 2.99 to 3.22 Å (of which 6 N are now 3.25 to 4.89 Å away), and lies 1.6 Å off the site, and 3 N atoms have moved 0.9 to 1.1 Å off their sites.", "Formation energy, not settled: 2.59 eV with the Fermi level in mid-gap (0.85 eV at the valence-band top and 2.95 eV at the conduction-band bottom), with chemical potentials, counted from the elements at 0 K, of 0.00 eV for Pt and −1.32 eV for Rb, in equilibrium with elemental C, elemental Pt and solid Rb₂CN₂ from the Materials Project. By these energies the crystal can't form from N₂ at 1000 K and 1 bar (−1.03 eV for N), so the growth that needs the least of that gas is taken, whether or not it is the best.", "At a charge of 0 the defect can capture a hole from the valence-band top, which frees 2.68 eV. Its luminescence isn't settled, since its levels aren't, so these numbers are only for information. The atoms then move, by 4.4 amu^½ Å in mass-weighted distance, and give 0.91 eV to phonons, so the emission peaks at 1.77 eV. Of that relaxation, 0.28 eV is the correction for the cell's size, mostly for the ions' polarisation beyond it. The motion and its forces are only those within the cell. By the forces that set off that motion, the phonons' mean energy is 42 meV, and so the Huang–Rhys factor is 22. That makes the band 0.46 eV wide at half its height in the cold, and 0.56 eV at 300 K. The two states' parabolas cross 0.86 eV up, which is the classical barrier to capture without light. Any error in HSE06's gap passes into these energies.", "At a charge of +3 at least one starting structure didn't settle, or rearranged the whole cell, and is left out. Where Pt has a partly filled d or f shell, its levels are less sure, since r²SCAN misplaces such a shell."], "on_the_method": {"known_error": "This sort of defect wasn't checked systematically, but donors' levels deeper than 0.1 eV were 0.4 eV from measured ones on average, and anion vacancies' 0.6 eV; formation energies were 0.5 eV off for Schottky and Frenkel pairs, nearly all in halides, and a like calculation of neutral oxygen vacancies was 0.8 eV off."}}, "run_times": {"this_property": ["Our DFT code, HSE06 single point with band energies (22 atoms, 3×3×3 k-mesh, bands at 1 k-point): 1.8 min on 16 vCPUs (AMD EPYC).", "Our DFT code, r²SCAN single point with band energies (22 atoms, 45 k-points, bands at 4 k-points): 14 s on 4 vCPUs (AMD EPYC).", "Our DFT code, r²SCAN DFPT Γ-point phonons, permittivity and Born charges with their ground state (22 atoms, 32 k-points, further k-points of its own for the field's response): 7 s on one H100 GPU.", "pydefect, finite-size charge corrections, 21 runs: 2 to 3 s each on 4 vCPUs (AMD EPYC), summing to 44 s.", "Its runs, timed or not, include those on the perfect crystal, and any on an element, but not those behind its hull of competing phases."]}}